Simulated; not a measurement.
{"formula": "Rh3Zn3Ga", "space_group": "Cmmm", "property": "orbital make-up of the electronic states", "method": {"name": "r²SCAN, with Löwdin's projections of the states", "program": "our DFT code", "known_error": "In our tests on 61 crystals, our DFT code and VASP agreed within 0.05 eV on a centre and 1 point on a share nine times in ten, but another choice of orbitals often changes a share by 10 to 60% of itself, and typically moves a centre by 0.1 eV, or by 0.3 for an early metal's d and 0.7 for a metal's p."}, "notes": ["Our DFT code projects the states on free atoms' orbitals, made orthogonal by Löwdin's method, and our own script averages over energy, so counts and shares are approximate.", "A shell's centre is the mean energy of the middle 80% of its filled states, over all its element's atoms, and its marks are the means around their 10% and 90% points. Its count includes its share of the bonds, so a formally empty shell has one too.", "In our tests against measurement (in arXiv:1505.05245 and arXiv:2007.11150), r²SCAN put the d states of Zn and Cd 1.6 to 3.2 eV too high.", "Energies are from the Fermi level, and states are counted down to −12 eV, or −17 for Zn 3d, Ga 4s and Ga 4p. A shell may have gaps between its marks, so its centre is a mean and needn't be a level. Weight in a distant band can pull a mark far out, and the centre too.", "Densities of states are of both spins, and are converged to about 5%, except beside narrow peaks and in dips. Those at the Fermi level are averaged over about 0.1 eV, so beside a steep edge they take in its tail.", "The rest of the states lies in shells that aren't named, such as most elements' outer s, or in no orbital, as between the atoms. Most metals' empty p shells aren't projected on, so their neighbours' counts and shares take in part of that weight."], "values": {"filled_shells": {"Rh 4d": {"electrons_per_atom": 8.7, "centre_eV": -2.29, "lower_mark_eV": -4.9, "upper_mark_eV": -0.8}, "Zn 3d": {"electrons_per_atom": 10.0, "centre_eV": -6.99, "lower_mark_eV": -7.3, "upper_mark_eV": -6.2}, "Ga 4s": {"electrons_per_atom": 1.3, "centre_eV": -6.94, "lower_mark_eV": -8.9, "upper_mark_eV": -2.5}, "Ga 4p": {"electrons_per_atom": 2.4, "centre_eV": -3.68, "lower_mark_eV": -6.8, "upper_mark_eV": -0.9}}, "states_at_the_fermi_level_per_eV_per_atom": 0.27, "mean_states_per_eV_per_atom_in_ranges_from_the_fermi_level": {"−1.5 to 0 eV": 0.99, "−0.3 to 0 eV": 0.31, "0 to 0.3 eV": 0.24, "0 to 1.5 eV": 0.27}, "shares_at_the_fermi_level_percent": {"Rh 4d": 58, "Ga 4p": 12, "Ga 4s": 2, "Zn 3d": 2, "the rest": 26}, "states_at_the_fermi_level_per_eV_per_atom_of_its_element": {"Rh 4d": 0.37, "Zn 3d": 0.011, "Ga 4s": 0.042, "Ga 4p": 0.22}}, "structure": {"cell": {"a": 8.284, "b": 8.43, "c": 5.846}, "sites": [["Rh", "4k", 0, 0, 0.2474], ["Rh", "8m", 0.25, 0.25, 0.2523], ["Zn", "4g", 0.2616, 0, 0], ["Zn", "4h", 0.2638, 0, 0.5], ["Zn", "4i", 0, 0.2616, 0], ["Ga", "4j", 0, 0.2452, 0.5]], "relaxed_in": "r²SCAN", "starting_structure": "a calculated one from the Alexandria database"}, "ground_state": {"method": "r²SCAN", "program": "our DFT code", "energy_above_hull_meV_per_atom": 64, "magnetic_order": "none"}, "notes_on_the_results": {"notes": ["Within 1.5 eV of the Fermi level the density of states, per eV and atom and averaged over about 0.1 eV, is highest (1.62) at −1.20 eV. Within 1.5 eV of the Fermi level it is lowest (0.20) at +0.65 eV."]}, "run_times": {"this_property": ["Our DFT code, r²SCAN single point with density of states (14 atoms, 6×6×6 k-mesh, 11×11×11 k-mesh for the density of states): 22 s on 16 vCPUs (AMD EPYC)."]}}